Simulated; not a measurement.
{"formula": "KSbSeS", "space_group": "P-1", "property": "electric field gradients and quadrupole couplings", "method": {"name": "r²SCAN+rVV10", "program": "dft", "known_error": "In our tests on 74 crystals, 83 quadrupole couplings of various elements lay typically 10% from the measured ones, and within 25% four times in five, though small ones can be far off."}, "notes": ["The gradients are for atoms at rest. Vzz is the tensor's principal value of largest size. A coupling is the size of eQVzz/h, for the isotope's tabulated quadrupole moment Q (Stone, IAEA, INDC(NDS)-0833, 2021).", "Spin–orbit coupling is left out, which can move the gradients at and beside Sb. In our tests it moved some heavy elements' by next to nothing, and Bi's in Bi₂Se₃ by over half.", "The remaining notes are on the crystal's structure and ground state.", "The gap in r²SCAN+rVV10 is typically 20 to 30% too narrow, by our tests."], "caution": "Some of these results are doubtful; see the notes after them.", "structure": {"cell": {"a": 6.284, "b": 6.502, "c": 7.036, "alpha": 113.87, "beta": 109.34, "gamma": 91.69}, "sites": [["K", "2i", 0.1473, 0.3618, 0.257], ["Sb", "2i", 0.4114, 0.0974, 0.7657], ["Se", "2i", 0.1994, 0.8737, 0.2813], ["S", "2i", 0.3668, 0.7281, 0.7743]], "relaxed_in": "r²SCAN+rVV10", "starting_structure": "a calculated one, made by putting other elements into a structure from the Materials Project or the Crystallography Open Database and relaxing it with the learned potential PET-OMat"}, "values": {"sites": {"K": {"Vzz_1e21_V_per_m2": 1.33, "asymmetry": 0.31, "isotope": "39K", "quadrupole_coupling_size_MHz": 1.94, "highest_NQR_line_MHz": 0.987}, "Sb": {"Vzz_1e21_V_per_m2": -23.1, "asymmetry": 0.75, "Vzz_axis": "at 49° to its shortest bond (to S)", "isotope": "121Sb", "quadrupole_coupling_size_MHz": 303, "highest_NQR_line_MHz": 83.4}, "Se": {"Vzz_1e21_V_per_m2": 27.7, "asymmetry": 0.88}, "S": {"Vzz_1e21_V_per_m2": 12.3, "asymmetry": 0.82, "isotope": "33S", "quadrupole_coupling_size_MHz": 20.6, "highest_NQR_line_MHz": 11.4}}}, "ground_state": {"method": "r²SCAN+rVV10", "program": "dft", "energy_above_hull_meV_per_atom": 3, "magnetic_order": "none"}, "notes_on_the_results": {"notes": ["By Löwdin's projections, Sb's p orbital along the axis of Vzz holds 1.00 electrons, and the two across it 0.77 each on average. These counts move charge from anions to cations, so they compare only between sites with like neighbours, and to about 0.03 electron. In our tests such counts followed large changes of a gradient, but not always those of about 10%.", "Where the asymmetry is near 1, Vzz's sign and axis say little."]}, "run_times": {"this_property": ["r²SCAN+rVV10 single point with electric field gradients (8 atoms, 180 k-points): 13 s on 16 vCPUs (Intel Xeon).", "r²SCAN+rVV10 single point (8 atoms, 180 k-points): 20 s on 16 vCPUs (Intel Xeon).", "Together these used 8.8 vCPU-minutes."]}}